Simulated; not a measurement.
{"formula": "La8Au2Al", "space_group": "Imm2", "property": "plasma frequency and Fermi velocity", "method": {"name": "r²SCAN", "program": "The DFT code and BoltzTraP2 26.3.1", "known_error": "In our tests on 28 metals, its plasma frequencies missed the measured ones by 13% in the median and were mostly too high, most of all in the magnets Fe and FeSn, at 1.7 and 2.6 times the measured."}, "notes": ["BoltzTraP2 interpolated the bands from 3852 irreducible k-points. The sums over the Fermi surface are at 300 K, without spin–orbit coupling. The plasma frequency is Drude's, unscreened. All electrons are taken to have one mean free path λ, which isn't calculated. Correlations that make electrons heavier are left out."], "values": {"plasma_frequency_eV": 1.82, "rms_fermi_velocity_1e5_m_per_s": 2.07, "resistivity_times_mean_free_path_1e-16_ohm_m2": 33.1, "lowest_plasma_frequency_eV": 1.74, "highest_plasma_frequency_eV": 1.9, "resistivity_times_mean_free_path_along_best_axis_1e-16_ohm_m2": 30.4, "resistivity_times_mean_free_path_along_worst_axis_1e-16_ohm_m2": 35.8}, "structure": {"cell": {"a": 5.367, "b": 18.519, "c": 6.983}, "sites": [["La", "2a", 0, 0, 0], ["La", "2b", 0, 0.5, 0.2428], ["La", "4d", 0, 0.1679, 0.6174], ["La", "4d", 0, 0.2157, 0.0649], ["La", "4d", 0, 0.4024, 0.7798], ["Au", "4d", 0, 0.342, 0.3663], ["Al", "2a", 0, 0, 0.4641]], "relaxed_in": "r²SCAN", "starting_structure": "a calculated one from the Alexandria database"}, "ground_state": {"method": "r²SCAN", "program": "dft", "energy_above_hull_meV_per_atom": 47, "magnetic_order": "none"}, "notes_on_the_results": {"notes": ["The plasma frequency is 1.90 eV along b, 1.81 along c and 1.74 along a, with a root mean square of 1.82. On their own k-mesh, these sums have 0.93 states per eV and atom at the Fermi level.", "The resistivity times λ is 30.4 × 10⁻¹⁶ Ω m² along b, 33.5 along c and 35.8 along a, with a harmonic mean of 33.1.", "The remaining notes are on the crystal's structure and ground state.", "The crystal's relaxation began in space group Cm with 11 atoms in the primitive cell, and ended within 0.03 Å of the higher symmetry of space group Imm2."]}, "run_times": {"this_property": ["r²SCAN single point with band energies, 11 runs (11 atoms, 144 k-points): from 31 s (bands at 70 k-points) to 2.4 min (bands at 1,214 k-points) on 16 vCPUs (AMD EPYC), summing to 17 min.", "BoltzTraP2, band interpolation and Boltzmann transport, 4 runs (11 atoms): from 3 s (9 bands, 70 irreducible k-points) to 11 s (10 bands, 1,214 irreducible k-points) on 4 vCPUs (AMD EPYC), summing to 23 s.", "BoltzTraP2, band interpolation and Boltzmann transport (11 atoms, 9 bands, 3,852 irreducible k-points): 36 s on 32 vCPUs (AMD EPYC).", "Together these used 4.8 vCPU-hours."]}}